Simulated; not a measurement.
{"formula": "NpFe4Al8", "space_group": "I4/mmm", "property": "plasma frequency and Fermi velocity", "method": {"name": "r²SCAN", "program": "The DFT code and BoltzTraP2 26.3.1", "known_error": "In our tests on 28 metals, its plasma frequencies missed the measured ones by 13% in the median and were mostly too high, most of all in the magnets Fe and FeSn, at 1.7 and 2.6 times the measured."}, "notes": ["BoltzTraP2 interpolated the bands from 1323 irreducible k-points. The sums over the Fermi surface are at 300 K, without spin–orbit coupling. The plasma frequency is Drude's, unscreened. All electrons are taken to have one mean free path λ, which isn't calculated. Correlations that make electrons heavier are left out.", "In reality an actinide's 5f bands are much changed by spin–orbit coupling and by correlation, which are left out, so these figures are only a rough guide wherever those bands reach the Fermi level.", "These are the figures of the magnetic order that is given, and can change much with that order.", "The remaining notes are on the crystal's structure and ground state.", "A partly filled 5f shell has several states in r²SCAN, and a calculation can end in one that is up to 0.1 eV per atom above the lowest, with another gap and another ranking of the magnetic orders. In our tests, r²SCAN's volumes for metals with moments on uranium, plutonium or americium ran from 6% too small to 15% too large.", "The ground state's moments on neptunium are the spins alone, without the orbital moments that spin–orbit coupling brings. The real moments on neptunium, and their order, may be quite different, and in many such metals they vanish.", "DFT can miss strong correlation in the 5f bands of neptunium, so the real states at the Fermi level may be quite different.", "r²SCAN can give a metal moments that are too large, or that the real one lacks, and can choose the wrong order."], "caution": "The crystal's structure or ground state is in some doubt; see the notes after the results.", "values": {"plasma_frequency_eV": 2.43, "rms_fermi_velocity_1e5_m_per_s": 2.75, "resistivity_times_mean_free_path_1e-16_ohm_m2": 24.4, "lowest_plasma_frequency_eV": 2.39, "highest_plasma_frequency_eV": 2.45, "resistivity_times_mean_free_path_along_best_axis_1e-16_ohm_m2": 23.9, "resistivity_times_mean_free_path_along_worst_axis_1e-16_ohm_m2": 25.4, "spin_polarisation_of_current_percent": -3}, "structure": {"cell": {"a": 8.779, "c": 4.956}, "sites": [["Np", "2a", 0, 0, 0], ["Fe", "8f", 0.25, 0.25, 0.25], ["Al", "8i", 0.3436, 0, 0], ["Al", "8j", 0.2806, 0.5, 0]], "relaxed_in": "r²SCAN", "starting_structure": "a calculated one from the Materials Project"}, "ground_state": {"method": "r²SCAN", "program": "dft", "energy_above_hull_meV_per_atom": 0, "magnetic_order": "ferrimagnetic", "kind_of_order_is_decided_in_this_method": false}, "notes_on_the_results": {"notes": ["The plasma frequency is 2.45 eV in the ab plane and 2.39 along c, with a root mean square of 2.43.", "The resistivity times λ is 23.9 × 10⁻¹⁶ Ω m² in the ab plane and 25.4 along c, with a harmonic mean of 24.4.", "The mean plasma frequency is 1.69 eV for the majority spin and 1.74 eV for the minority spin, which add in squares. In these sums the two spins have 0.21 and 0.23 states per eV and atom, with root-mean-square velocities of 2.75 and 2.75 × 10⁵ m/s. With one relaxation time, the current's spin polarisation is 3%, in favour of the minority spin.", "The remaining notes are on the crystal's structure and ground state.", "The magnetic order is undecided, since most of the net moment is that of Np spins, alone or in chains or layers, on which the other spins' couplings largely cancel, and no order was obtained that differs only in that these alternate.", "In its magnetic order, a distortion strains the crystal by up to 0.6% and shifts atoms by up to 0.01 Å, which is averaged out in the structure that is given."]}, "run_times": {"this_property": ["r²SCAN single point with band energies, 9 runs (13 atoms, 500 k-points, spin-polarised): from 27 s (bands at 82 k-points) to 1.9 min (bands at 320 k-points) on 16 vCPUs, summing to 9.8 min.", "BoltzTraP2, band interpolation and Boltzmann transport, 4 runs (13 atoms): from 4 s (13 bands, 200 irreducible k-points) to 11 s (13 bands, 1,323 irreducible k-points) on 4 vCPUs (AMD EPYC), summing to 25 s.", "Together these used 2.7 vCPU-hours."]}}